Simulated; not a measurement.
{"formula": "YRh2Sb2", "space_group": "P4/nmm", "property": "electric field gradients and quadrupole couplings", "method": {"name": "r²SCAN", "program": "dft", "known_error": "In our tests on 74 crystals, none a known magnet or with a U, 83 quadrupole couplings lay typically 10% from the measured ones, but small ones can be far off, and in four salts with nearly degenerate d orbitals Fe's Mössbauer splittings were mostly 1.6 to 3 times too large."}, "notes": ["The gradients are for atoms at rest. Vzz is the tensor's principal value of largest size. A coupling is the size of eQVzz/h, for the isotope's tabulated quadrupole moment Q (Stone, IAEA, INDC(NDS)-0833, 2021). A site's number counts its element's sites in the structure's order.", "Spin–orbit coupling is left out, which can move the gradients at and beside Sb. In our tests it moved some heavy elements' by next to nothing, and Bi's in Bi₂Se₃ by over half.", "The gradients are those of the magnetic state, whose order, uneven filling of the orbitals or slight distortion can give a site a gradient or an asymmetry that the structure's symmetry forbids. Where it makes a site's atoms differ, the largest is given. An NQR line leaves out the hyperfine field of that order, which would split it.", "The remaining notes are on the crystal's structure and ground state.", "The magnetic orders were compared without spin–orbit coupling, which is strong on Rh, and can change which is lowest."], "caution": "Some of these results are doubtful; see the notes after them.", "structure": {"origin_choice": 2, "cell": {"a": 4.423, "c": 10.654}, "sites": [["Y", "2c", 0.25, 0.25, 0.2363], ["Rh", "2a", 0.75, 0.25, 0], ["Rh", "2c", 0.25, 0.25, 0.6284], ["Sb", "2b", 0.75, 0.25, 0.5], ["Sb", "2c", 0.25, 0.25, 0.8662]], "relaxed_in": "r²SCAN", "starting_structure": "a calculated one from the Open Quantum Materials Database"}, "values": {"sites": {"Y": {"Vzz_1e21_V_per_m2": 1.98, "asymmetry": 0.0}, "Rh1": {"Vzz_1e21_V_per_m2": -4.55, "asymmetry": 0.0}, "Rh2": {"Vzz_1e21_V_per_m2": -2.79, "asymmetry": 0.0}, "Sb1": {"Vzz_1e21_V_per_m2": -12.6, "asymmetry": 0.0, "Vzz_axis": "along c", "isotope": "121Sb", "quadrupole_coupling_size_MHz": 166, "highest_NQR_line_MHz": 49.7}, "Sb2": {"Vzz_1e21_V_per_m2": -4.96, "asymmetry": 0.0, "Vzz_axis": "along c (towards a neighbouring Rh)", "isotope": "121Sb", "quadrupole_coupling_size_MHz": 65.2, "highest_NQR_line_MHz": 19.6}}}, "ground_state": {"method": "r²SCAN", "program": "dft", "energy_above_hull_meV_per_atom": 94, "magnetic_order": "ferromagnetic", "kind_of_order_is_decided_in_this_method": false}, "notes_on_the_results": {"notes": ["By Löwdin's projections, Sb1's p orbital along the axis of Vzz holds 1.26 electrons, and the two across it 1.06 each on average; Sb2's p orbital along the axis of Vzz holds 1.16 electrons, and the two across it 1.18 each on average. These counts move charge from anions to cations, so they compare only between sites with like neighbours, and to about 0.03 electron. In our tests such counts followed large changes of a gradient, but not always those of about 10%.", "At Y, Rh1 and Rh2, a coarser mesh of k-points may change the gradient by up to a quarter, or by 0.04 × 10²¹ V/m² where it is small.", "The remaining notes are on the crystal's structure and ground state.", "The magnetic order is undecided, since the lowest states are too close to rank with confidence. DFT often gives a metal weak moments that the real one lacks, so this one's may not be real."]}, "run_times": {"this_property": ["r²SCAN single point with electric field gradients, 2 runs (10 atoms, spin-polarised): 41 s (968 k-points) and 60 s (1,960 k-points) on 16 vCPUs (AMD EPYC).", "r²SCAN single point (10 atoms, 512 k-points, spin-polarised): 27 s on 16 vCPUs (AMD EPYC).", "Together these used 34 vCPU-minutes."]}}